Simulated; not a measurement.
{"formula": "Ga2SeS2", "space_group": "I4_1md", "property": "spin–orbit splittings at the band edges", "method": {"name": "r²SCAN with spin–orbit coupling", "program": "dft", "known_error": "In our tests on 11 semiconductors with no atom heavier than tellurium, r²SCAN's split-off energies were typically 5% under the measured ones (in Carrier and Wei, arXiv:cond-mat/0403409), while its gaps are usually too narrow, and its spin splittings have had only one test against measurement (Sakano et al., arXiv:1205.3005)."}, "notes": ["The bands, and so the gap, were made self-consistent with spin–orbit coupling, with no atom moved.", "Coordinates of k are in the reciprocal axes of the conventional cell.", "The remaining notes are on the crystal's structure and ground state.", "The gap in r²SCAN+rVV10 is typically 20 to 30% too narrow, by our tests."], "values": {"r²SCAN_gap_without_the_coupling_eV": 2.92, "r²SCAN_gap_with_the_coupling_eV": 2.87, "valence_top_at": "Γ", "conduction_bottom_at": "zone-boundary point k = (0.5, 0, 0.5)", "valence_spin_splitting_meV": 0, "valence_spin_splitting_coefficient_α_eV_Å": "under 0.05", "conduction_spin_splitting_meV": 0, "conduction_spin_splitting_coefficient_α_eV_Å": "under 0.05"}, "structure": {"cell": {"a": 6.854, "c": 10.354}, "sites": [["Ga", "8b", 0, 0.2292, 0], ["Se", "4a", 0, 0, 0.6108], ["S", "8b", 0, 0.252, 0.2198]], "relaxed_in": "r²SCAN+rVV10", "starting_structure": "a calculated one from the Open Quantum Materials Database"}, "ground_state": {"method": "r²SCAN+rVV10", "program": "dft", "energy_above_hull_meV_per_atom": 9, "magnetic_order": "none"}, "notes_on_the_results": {"notes": ["Without the coupling, neither edge is a threefold level that lies clear of the other bands, so no split-off energy is given.", "Spins at the valence edge: the band's two branches lie within 1 meV of each other. Near Γ they have no splitting that is linear in k, or one with a coefficient under 0.05 eV Å. The fit gives about 0.007, which is too small to be resolved here.", "Spins at the conduction edge: the band's two branches lie within 1 meV of each other. Near the zone-boundary point k = (0.5, 0, 0.5) they have no splitting that is linear in k, or one with a coefficient under 0.05 eV Å. The fit gives about 0.036, which is too small to be resolved here."]}, "run_times": {"this_property": ["r²SCAN single point, 2 runs (10 atoms): 8 s (75 k-points) and 17 s (200 k-points) on 4 vCPUs (AMD EPYC).", "r²SCAN single point with band energies, 2 runs (10 atoms, 75 k-points): 10 s (bands at 18 k-points) and 17 s (bands at 42 k-points) on 4 vCPUs (AMD EPYC).", "r²SCAN+SOC single point with band energies (10 atoms, 75 k-points, with a search for the band edges over many further k-points): 43 s on 16 vCPUs (AMD EPYC).", "Together these used 15 vCPU-minutes."]}}